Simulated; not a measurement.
{"series": "on hydroxylated monoclinic HfO₂(001), with 7.6 bridging OH per nm²: ZrCl₄ loses one Cl after another, the first as it arrives from the gas", "what_changes": "the number of ligands already lost", "about": "These values are gathered from the members' own records, and the series may have further members that aren't given here. A pair of members is compared in the methods that have both. The methods disagree on it if two put it in opposite orders, each by more than any stated margin, and it's otherwise too close to tell if one is within that margin. Signs are counted likewise. A percentage is null where the mean size is within the margin. Agreement between methods doesn't show that they're right.", "quantities": [{"quantity": "the largest rise on the whole way from the reactants to the products, any desorption included, in eV", "methods_and_checks": ["Plane-wave PAW DFT on slabs in VASP 6.6.1, with no zero-point terms. A learned potential proposed the structures, r²SCAN+rVV10 converged them, and any other method is a single point on those. This sort of step missed our check against measurements. Against 4 measured apparent activation energies, of silanes with silica's OH and of water with Al–CH₃, with zero-point terms added, r²SCAN+rVV10 was off by 0.27 eV on average (31% of their mean size), and too low in 2. On the same structures the error was 0.26 eV (30%) in HSE06-D3(BJ), 0.28 eV (33%) in rev-vdW-DF2, 0.48 eV (56%) in RPBE. Of 5 differences over 0.3 eV between those cases, r²SCAN+rVV10 had the right sign in 3, and was off by 0.45 eV (55%) on average. One reference was measured in supercritical CO₂, and one is our slope through two measured rates. No barrier of a metal precursor, or on a nitride, was checked. As a rough test of energies, one molecule's ligand exchanges in r²SCAN+rVV10 released this share of a whole cycle's measured heat, which includes the film's condensation: 72% for Al₂O₃. These checks, and any counts of repeated searches, are from calculations in our DFT code, another code. On our DFT code's structures for 81 cases, VASP's barriers and energies differed from that code's by a mean 0.016 eV in r²SCAN+rVV10 (1.4% of their mean size), by 0.009 eV or less in HSE06-D3(BJ) and RPBE (under 1%), and by 0.031 eV in rev-vdW-DF2 (3%). In the 38 quickest of 64 cases that were repeated whole, r²SCAN+rVV10's values differed by a median 0.013 eV (1%). But three of those searches ended with another path or site, and had values up to fourfold, or 1.5 eV, apart. RPBE has no dispersion term, so can put a state that dispersion binds, as it does a large adsorbed molecule, far too high. The methods' agreement is therefore also counted without it."], "members": [{"member": "0", "note": "Its own record lists a doubt.", "r²SCAN+rVV10": 1.37, "HSE06-D3(BJ)": 1.35, "rev-vdW-DF2": 1.21, "RPBE": 1.09}, {"member": "1", "note": "Its own record lists a doubt. Its step draws two distant sites together, and its energies may be far lower at a closer pair.", "r²SCAN+rVV10": 1.95, "HSE06-D3(BJ)": 1.88, "rev-vdW-DF2": 1.68, "RPBE": 0.97}], "agreement": {"margin": 0.03, "all methods but RPBE": {"on_each_member's_sign": {"agree": 2, "disagree": 0}, "on_each_pair's_order": {"agree": 1, "disagree": 0}}, "all methods": {"on_each_member's_sign": {"agree": 2, "disagree": 0}, "on_each_pair's_order": {"agree": 0, "disagree": 1}}, "HSE06-D3(BJ) against r²SCAN+rVV10": {"on_each_member's_sign": {"agree": 2, "disagree": 0}, "on_each_pair's_order": {"agree": 1, "disagree": 0}, "mean_difference": -0.045, "mean_absolute_difference_as_percent_of_the_mean_size": 2.7, "mean_absolute_difference_in_changes_between_members_as_percent_of_their_mean_size": 8.6}, "rev-vdW-DF2 against r²SCAN+rVV10": {"on_each_member's_sign": {"agree": 2, "disagree": 0}, "on_each_pair's_order": {"agree": 1, "disagree": 0}, "mean_difference": -0.215, "mean_absolute_difference_as_percent_of_the_mean_size": 13.0, "mean_absolute_difference_in_changes_between_members_as_percent_of_their_mean_size": 19.0}, "RPBE against r²SCAN+rVV10": {"on_each_member's_sign": {"agree": 2, "disagree": 0}, "on_each_pair's_order": {"agree": 0, "disagree": 1}, "mean_difference": -0.63, "mean_absolute_difference_as_percent_of_the_mean_size": 38.0, "mean_absolute_difference_in_changes_between_members_as_percent_of_their_mean_size": 120.7}}}, {"quantity": "the reaction energy, in eV", "methods_and_checks": ["Plane-wave PAW DFT on slabs in VASP 6.6.1, with no zero-point terms. A learned potential proposed the structures, r²SCAN+rVV10 converged them, and any other method is a single point on those. This sort of step missed our check against measurements. Against 4 measured apparent activation energies, of silanes with silica's OH and of water with Al–CH₃, with zero-point terms added, r²SCAN+rVV10 was off by 0.27 eV on average (31% of their mean size), and too low in 2. On the same structures the error was 0.26 eV (30%) in HSE06-D3(BJ), 0.28 eV (33%) in rev-vdW-DF2, 0.48 eV (56%) in RPBE. Of 5 differences over 0.3 eV between those cases, r²SCAN+rVV10 had the right sign in 3, and was off by 0.45 eV (55%) on average. One reference was measured in supercritical CO₂, and one is our slope through two measured rates. No barrier of a metal precursor, or on a nitride, was checked. As a rough test of energies, one molecule's ligand exchanges in r²SCAN+rVV10 released this share of a whole cycle's measured heat, which includes the film's condensation: 72% for Al₂O₃. These checks, and any counts of repeated searches, are from calculations in our DFT code, another code. On our DFT code's structures for 81 cases, VASP's barriers and energies differed from that code's by a mean 0.016 eV in r²SCAN+rVV10 (1.4% of their mean size), by 0.009 eV or less in HSE06-D3(BJ) and RPBE (under 1%), and by 0.031 eV in rev-vdW-DF2 (3%). In the 38 quickest of 64 cases that were repeated whole, r²SCAN+rVV10's values differed by a median 0.013 eV (1%). But three of those searches ended with another path or site, and had values up to fourfold, or 1.5 eV, apart. RPBE has no dispersion term, so can put a state that dispersion binds, as it does a large adsorbed molecule, far too high. The methods' agreement is therefore also counted without it."], "members": [{"member": "0", "note": "Its own record lists a doubt.", "r²SCAN+rVV10": -1.96, "HSE06-D3(BJ)": -2.21, "rev-vdW-DF2": -1.74, "RPBE": -0.5}, {"member": "1", "note": "Its own record lists a doubt. Its step draws two distant sites together, and its energies may be far lower at a closer pair. In RPBE another of its products lies lower.", "r²SCAN+rVV10": 1.53, "HSE06-D3(BJ)": 1.5, "rev-vdW-DF2": 1.37, "RPBE": 0.84}], "agreement": {"margin": 0.03, "all methods but RPBE": {"on_each_member's_sign": {"agree": 2, "disagree": 0}, "on_each_pair's_order": {"agree": 1, "disagree": 0}}, "all methods": {"on_each_member's_sign": {"agree": 2, "disagree": 0}, "on_each_pair's_order": {"agree": 1, "disagree": 0}}, "HSE06-D3(BJ) against r²SCAN+rVV10": {"on_each_member's_sign": {"agree": 2, "disagree": 0}, "on_each_pair's_order": {"agree": 1, "disagree": 0}, "mean_difference": -0.14, "mean_absolute_difference_as_percent_of_the_mean_size": 8.0, "mean_absolute_difference_in_changes_between_members_as_percent_of_their_mean_size": 6.3}, "rev-vdW-DF2 against r²SCAN+rVV10": {"on_each_member's_sign": {"agree": 2, "disagree": 0}, "on_each_pair's_order": {"agree": 1, "disagree": 0}, "mean_difference": 0.03, "mean_absolute_difference_as_percent_of_the_mean_size": 10.9, "mean_absolute_difference_in_changes_between_members_as_percent_of_their_mean_size": 10.9}, "RPBE against r²SCAN+rVV10": {"on_each_member's_sign": {"agree": 2, "disagree": 0}, "on_each_pair's_order": {"agree": 1, "disagree": 0}, "mean_difference": 0.385, "mean_absolute_difference_as_percent_of_the_mean_size": 61.6, "mean_absolute_difference_in_changes_between_members_as_percent_of_their_mean_size": 61.6}}}]}